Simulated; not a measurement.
{"formula": "BaIrZn3", "space_group": "Imma", "property": "optical response and colour of a metal", "method": {"name": "r²SCAN", "program": "dft", "known_error": "In our tests on 21 metals, its reflectance near 633 nm missed the measured one by 4 percentage points in the median, but by 19 to 28 in copper, TiN and AuAl₂, and in an earlier test by 38 in VN."}, "notes": ["The spectrum is that of independent particles, without local fields or spin–orbit coupling. The free electrons' damping isn't calculated, but taken as 0.1 eV. The transitions between bands are smeared by 0.1 eV, and their lifetimes, which would smooth peaks and dips, are left out.", "A reflectance is a flat surface's at normal incidence, and the colour is that of its mirror reflection in daylight. They and ε are means over polarisations. The film is free-standing and has that mean ε, and the sunlight is AM1.5G. The sphere is far smaller than the wavelength, and a value for a range is a mean over photon energy. The dip is the lowest clear local minimum from 390 to 750 nm, and its place is only rough.", "The lowest plasmon is taken as the first energy at which ε₁ rises through zero with an ε₂ under 2, or under 5 if that zero is sharp. The strongest peak of energy loss can lie far higher. Over 8 eV ε₁ often grazes zero, so the plasmon can be many eV wide, and another zero could have counted. Its energy hasn't been tested against measurement."], "values": {"unscreened_plasma_energy_of_free_electrons_eV": 3.41, "least_unscreened_plasma_energy_over_polarisations_eV": 2.95, "polarisation_of_plasmon_and_onset": "along b", "lowest_plasmon_eV": 11.76, "interband_onset_eV": null, "reflectance_percent": {"450 nm": 35, "550 nm": 38, "633 nm": 36, "650 nm": 35}, "permittivity_at_633_nm": {"ε1": 5.4, "ε2": 9.8}, "dip_in_reflectance": {"wavelength_nm": 410, "reflectance_percent": 30}, "interband_ε2": {"0.5 eV": 21, "0.75 eV": 20, "1 eV": 17, "1.25 eV": 12, "1.5 eV": 7.6, "2 eV": 9.7, "3 eV": 6.9, "5 eV": 7.0}, "colour_CIELAB": {"L*": 68, "a*": -5, "b*": 3, "C*": 6}, "sunlight_absorbed_by_an_opaque_piece_percent": 57, "daylight_through_a_10_nm_film_percent": 39, "width_of_hyperbolic_range_eV": 0.0, "absorption_of_a_small_sphere_in_water_um2_per_um3": {"400 to 700 nm": 17, "700 to 1350 nm": 11}, "mean_interband_ε2_from_800_to_2500_nm": 15}, "structure": {"cell": {"a": 6.695, "b": 9.573, "c": 7.018}, "sites": [["Ba", "4e", 0, 0.25, 0.4223], ["Ir", "4a", 0, 0, 0], ["Zn", "4e", 0, 0.25, 0.9327], ["Zn", "8g", 0.25, 0.5375, 0.25]], "relaxed_in": "r²SCAN", "starting_structure": "a calculated one from the Open Quantum Materials Database"}, "ground_state": {"method": "r²SCAN", "program": "dft", "energy_above_hull_meV_per_atom": 0, "magnetic_order": "none"}, "notes_on_the_results": {"notes": ["The free electrons' plasma energy is 3.41 eV (3.0 along a, 4.0 along b and 3.2 along c). The plasmon is given for light polarised along b, where the crystal conducts best. That polarisation's ε₁ first rises through zero at 1.43 eV, but with an ε₂ of 9.7 that is too damped to count as a plasmon. The lowest zero that is sharp, or has little loss, is the plasmon at 11.76 eV.", "Up to 8 eV, the mean ε₂ of the transitions between bands has local peaks of 11 at 2.4 eV and 10 at 4.0 eV. For light polarised along b, the ε₂ of the transitions between bands is already over 1 at 0.3 eV, the lowest energy that is looked at, so no onset is given. A clear window, in which it stays under 1 just above the plasmon, is looked for only where the plasmon lies under 5 eV.", "At 633 nm, by axis, ε is 5.2 + 6.9i along a, 4.1 + 10i along b and 6.8 + 12i along c. Depending on the polarisation, it reflects 29% along a, 37% along b and 40% along c, a contrast of 10 points by the unrounded values.", "Between 0.5 and 5 eV, a small sphere of it in water absorbs with its most prominent peak at 2.80 eV, where its cross-section for each volume is 24 μm² per μm³ and ε is 1.3 + 7.7i for the polarisation that absorbs most. By 5 eV that cross-section has risen further, to 71. The sphere's plasmon needs ε₁ near −3.5 and a small ε₂.", "From 0.58 eV to 0.95 eV, ε₁ is negative for one polarisation and positive for another, and that is the widest of several such stretches. But to count as hyperbolic it has to be larger in size than ε₂ in both, and no such range is 0.05 eV wide. Within that stretch it comes nearest at 0.73 eV, where ε is 6.9 + 22i along a, −16 + 18i along b and −11 + 29i along c."]}, "run_times": {"this_property": ["r²SCAN single point with independent-particle optics (10 atoms, 288 k-points, 84 empty bands): 39 min on 4 vCPUs (AMD EPYC)."]}}